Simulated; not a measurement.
{"formula": "Cu8Ga2Al", "space_group": "C2/m", "property": "electric field gradients and quadrupole couplings", "method": {"name": "r²SCAN", "program": "dft", "known_error": "In our tests on 74 crystals, 83 quadrupole couplings of various elements lay typically 10% from the measured ones, and within 25% four times in five, though small ones can be far off."}, "notes": ["The gradients are for atoms at rest. Vzz is the tensor's principal value of largest size. A coupling is the size of eQVzz/h, for the isotope's tabulated quadrupole moment Q (Stone, IAEA, INDC(NDS)-0833, 2021). A site's number counts its element's sites in the structure's order."], "caution": "Some of these results are doubtful; see the notes after them.", "values": {"sites": {"Cu1": {"Vzz_1e21_V_per_m2": 1.21, "asymmetry": 0.15, "Vzz_axis": "at 45° to its shortest bond (to Ga)", "isotope": "63Cu", "quadrupole_coupling_size_MHz": 6.44, "highest_NQR_line_MHz": 3.23}, "Cu2": {"Vzz_1e21_V_per_m2": 1.09, "asymmetry": 0.17, "Vzz_axis": "at 55° to its shortest bond (to Ga)", "isotope": "63Cu", "quadrupole_coupling_size_MHz": 5.81, "highest_NQR_line_MHz": 2.92}, "Cu3": {"Vzz_1e21_V_per_m2": -2.17, "asymmetry": 0.6, "Vzz_axis": "at 33° to its shortest bond (to Cu)", "isotope": "63Cu", "quadrupole_coupling_size_MHz": 11.5, "highest_NQR_line_MHz": 6.11}, "Cu4": {"Vzz_1e21_V_per_m2": 1.37, "asymmetry": 0.78, "Vzz_axis": "at 29° to its shortest bond (to Ga)", "isotope": "63Cu", "quadrupole_coupling_size_MHz": 7.27, "highest_NQR_line_MHz": 3.99}, "Ga": {"Vzz_1e21_V_per_m2": -2.21, "asymmetry": 0.37, "isotope": "69Ga", "quadrupole_coupling_size_MHz": 9.14, "highest_NQR_line_MHz": 4.67}, "Al": {"Vzz_1e21_V_per_m2": 0.24, "asymmetry": 0.88, "isotope": "27Al", "quadrupole_coupling_size_MHz": 0.841, "highest_NQR_line_MHz": 0.227}}}, "structure": {"cell": {"a": 13.234, "b": 3.646, "c": 5.783, "beta": 105.45}, "sites": [["Cu", "4i", 0.0902, 0, 0.4539], ["Cu", "4i", 0.1794, 0, 0.9161], ["Cu", "4i", 0.3628, 0, 0.8117], ["Cu", "4i", 0.4561, 0, 0.2722], ["Ga", "4i", 0.2779, 0, 0.3495], ["Al", "2a", 0, 0, 0]], "relaxed_in": "r²SCAN", "starting_structure": "a calculated one from the Alexandria database"}, "ground_state": {"method": "r²SCAN", "program": "dft", "energy_above_hull_meV_per_atom": 21, "magnetic_order": "none"}, "notes_on_the_results": {"notes": ["At Cu1, a coarser mesh of k-points changes the gradient by 7%.", "At Cu2, a coarser mesh of k-points changes the gradient by 10%.", "At Cu3, a coarser mesh of k-points changes the gradient by 5%.", "At Cu4, a coarser mesh of k-points changes the gradient by 6%.", "By Löwdin's projections, Cu1's d orbitals hold 9.75 electrons, and dxy + dx²−y² − (dxz + dyz)/2 − dz² is +0.01, with z along the axis of Vzz; Cu3's d orbitals hold 9.74 electrons, and dxy + dx²−y² − (dxz + dyz)/2 − dz² is −0.03, with z along the axis of Vzz; Cu4's d orbitals hold 9.76 electrons, and dxy + dx²−y² − (dxz + dyz)/2 − dz² is +0.02, with z along the axis of Vzz. These counts move charge from anions to cations, so they compare only between sites with like neighbours, and to about 0.03 electron. A positive imbalance makes Vzz more positive, but uneven p orbitals, which aren't counted, often outweigh it.", "At Ga and Al, a coarser mesh of k-points may change the gradient by up to a quarter, or by 0.04 × 10²¹ V/m² where it is small.", "Where the asymmetry is near 1, Vzz's sign and axis say little."]}, "run_times": {"this_property": ["r²SCAN single point with electric field gradients, 2 runs (11 atoms): 20 s (756 k-points) and 36 s (1,440 k-points) on 16 vCPUs (AMD EPYC).", "r²SCAN single point (11 atoms, 768 k-points): 29 s on 16 vCPUs (AMD EPYC).", "Together these used 23 vCPU-minutes."]}}